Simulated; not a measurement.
{"reaction": "TiCl3(StBu) → TiCl3(SH) + Me2C=CH2", "what": "Loss of an alkene from StBu in (tert-butanethiolato)trichlorotitanium, in the gas", "ligands": {"StBu": "tert-butanethiolato", "SH": "sulfanyl"}, "about": "Each species is calculated as one uncharged molecule in vacuum, in its lowest form found, whatever its form in a real solid, liquid or vapour. Molecules are chosen to fill series, and some have never been made.", "series": ["Loss of an alkene from StBu in MCl3(StBu), in the gas", "Loss of an alkene from X in TiCl3X, in the gas"], "method": {"program": "The DFT code, in Gaussian basis sets, with all electrons and scalar relativity (X2C).", "structures": "Shapes, conformers and spins were searched with the learned potential OrbMol-v2. The lowest few of each spin were then relaxed in PBE0-D3(BJ), which also gave the harmonic vibrations. That used x2c-TZVPPall on C and H, and the energies' basis on other atoms.", "energies": "Single points on those structures, each with a search for lower electronic states, in x2c-TZVPPall (quadruple zeta from K on) with added diffuse functions, and with no counterpoise correction. Open shells are unrestricted, and so is a singlet where that lowers it. Each species has the spin that is lowest in ωB97M-V, which is the main method. ωB97M(2) is a double hybrid.", "CCSD(T)": "On restricted Hartree–Fock orbitals, in x2c-TZVPPall, plus MP2's change on going to x2c-QZVPPall with added diffuse functions. Hf to Hg instead have cc-pwCVTZ-PP and cc-pwCVQZ-PP, with core potentials. The valence is correlated, with any shells just under it, and the rest is frozen. It isn't extrapolated to a complete basis.", "thermal_terms": "An ideal gas at 1 bar, of rigid rotors with PBE0-D3(BJ)'s unscaled harmonic vibrations. The entropy of modes under about 100 cm⁻¹ is damped by Grimme's formula. Only one conformer counts, so entropies and free energies of floppy molecules are rough. All the methods share these terms, and the spin–orbit shift.", "charges_and_bond_orders": "Intrinsic charges and spin populations come from the DFT code's own form of intrinsic atomic orbitals, and bond orders are Wiberg–Mayer indices in similar orbitals.", "spin_orbit_coupling": "Only degenerate radicals' first-order lowering is counted, from their PBE0 orbitals, or for a free atom from the DFT code's built-in PBE atom."}, "check_against_measurements": "This kind of step is unchecked, as the check had no such case. On 16 measured enthalpies of reductive elimination (of H2, CH4, SiH4 or a halogen, mostly from groups 13 and 14), ωB97M-V is off by a mean of 11 kJ/mol (3.7%), and passes the marks that were set beforehand.", "check_of_the_search": "Of 139 random reactions that were searched again, with 2.5 times the effort and other random starts, 0 of 263 species and 2 of 32 saddles came out over 4 kJ/mol lower. The largest fall in a barrier was 41 kJ/mol (13%). The reaction enthalpies moved by a mean of 0.1 kJ/mol (0.04%). That leaves out 1 whose repeat hadn't ended.", "products_less_reactants": {"enthalpy_at_298_K_kJ_per_mol": {"ωB97M-V": 80.7, "PBE0-D3(BJ)": 91.8, "r²SCAN-D4": 83.9, "ωB97M(2)": 89.5, "CCSD(T)": 88.0}, "agreement": "The 5 values agree on its sign. They span 11 kJ/mol, or 14% of ωB97M-V's.", "its_parts_kJ_per_mol": {"ωB97M-V electronic energy": 96.9, "spin–orbit shift": 0.0, "PBE0-D3(BJ) zero-point energy": -18.7, "heating to 298 K": 2.4}, "PBE0-D3(BJ)_entropy_at_298_K_J_per_mol_K": 190, "ωB97M-V_Gibbs_energy_at_1_bar_kJ_per_mol": {"298 K": 24, "500 K": -17, "700 K": -57}, "D3(BJ)_dispersion's_part_of_PBE0's_value_kJ_per_mol": 22.2}, "barrier": {"path": "One step, in the reactant's spin, in which a hydrogen moves from the alkyl group's second carbon to the ligand's donor atom, whose bond to that group breaks. No other mechanism was searched, and one may be faster.", "search": "It's the lowest found in 80 tries with the learned potential OrbMol-v2, refined in ωB97M-V. Only the potential's own saddle, which lies close by, was followed downhill to both sides.", "check_against_measurements": "This kind of step is unchecked, as the check had no such case. A check on 9 measured activation energies (of β-hydride elimination from alkyls of B, Al and Ga, and of the decay of SiH4, Si2H6 and GeH4) missed its marks, as only 5 gave a saddle in PBE0. With ωB97M-V added for such saddles, 9 of the same cases give one, and ωB97M-V is off by a mean of 10 kJ/mol (6.3%), and most on Si2H6, whose saddle lies under its products. Its changes between like molecules are 83% off, and too few are clear for a verdict.", "notes": ["PBE0-D3(BJ) gave no saddle here that could be followed down to both sides, so for this barrier the structures and vibrations of the saddle and the reactants are ωB97M-V's."], "from_the_separate_reactants_to_the_saddle_without_tunnelling": {"enthalpy_at_298_K_kJ_per_mol": {"ωB97M-V": 144.0, "PBE0-D3(BJ)": 143.8, "r²SCAN-D4": 132.8, "ωB97M(2)": 146.7, "CCSD(T)": 154.9}, "agreement": "The 5 values agree on its sign. They span 22 kJ/mol, or 15% of ωB97M-V's.", "its_parts_kJ_per_mol": {"ωB97M-V electronic energy": 157.7, "spin–orbit shift": 0.0, "ωB97M-V zero-point energy": -15.1, "heating to 298 K": 1.5}, "ωB97M-V_entropy_at_298_K_J_per_mol_K": 15, "ωB97M-V_Gibbs_energy_at_1_bar_kJ_per_mol": {"298 K": 140, "500 K": 138, "700 K": 136}, "D3(BJ)_dispersion's_part_of_PBE0's_value_kJ_per_mol": 1.7}, "saddle_in_ωB97M-V_with_PBE0's_charges_and_orders": {"imaginary_wavenumber_cm⁻¹": 114, "breaking": [{"bond": "C–H", "length_Å": 1.157, "order": 0.68}, {"bond": "S–C", "length_Å": 3.394, "order": 0.06}], "forming": [{"bond": "S–H", "length_Å": 2.325, "order": 0.12}], "moving_hydrogen's_intrinsic_charge_e": 0.24, "centre's_intrinsic_charge_e": 1.08, "atoms_Å": "Ti 0.000 0.000 0.000; Cl -0.630 -2.017 -0.723; Cl 2.179 0.167 -0.539; Cl -1.188 1.622 -0.908; C 1.828 -2.738 1.821; C 2.444 -2.008 2.872; C 1.895 -2.101 4.225; C 3.366 -0.924 2.559; S -0.157 0.032 2.102; H 2.338 -2.751 0.865; H 0.984 -1.954 1.707; H 1.322 -3.657 2.096; H 1.442 -3.063 4.445; H 1.080 -1.351 4.193; H 2.595 -1.786 4.994; H 2.665 -0.114 2.261; H 3.937 -0.577 3.414; H 3.981 -1.116 1.685"}}, "rates": {"method": "Transition-state theory for this one path, with no tunnelling or recrossing. It's capped where the step or its reverse would outrun the collisions of hard spheres 5 Å across. It's the forward rate alone, in the high-pressure limit, so a small molecule at a reactor's pressure can be far slower, and a surface far faster. The rates aren't checked against measurements, and an error of 10 kJ/mol changes one 8-fold at 300 °C. The methods share their entropies, whose error can be tenfold too, and isn't in the spread.", "200 °C": {"log10_of_the_rate_per_s": {"ωB97M-V": -2.2, "PBE0-D3(BJ)": -2.2, "r²SCAN-D4": -1.0, "ωB97M(2)": -2.5, "CCSD(T)": -3.4}, "spread_across_methods_in_powers_of_ten": 2.4, "in_ωB97M-V": {"set_by": "the saddle", "ΔH_kJ_per_mol": 144, "log10_of_the_prefactor_of_exp(−ΔH/RT)_per_s": 13.7}}, "300 °C": {"log10_of_the_rate_per_s": {"ωB97M-V": 0.6, "PBE0-D3(BJ)": 0.6, "r²SCAN-D4": 1.6, "ωB97M(2)": 0.4, "CCSD(T)": -0.4}, "spread_across_methods_in_powers_of_ten": 2.0, "in_ωB97M-V": {"set_by": "the saddle", "ΔH_kJ_per_mol": 144, "log10_of_the_prefactor_of_exp(−ΔH/RT)_per_s": 13.7}}, "400 °C": {"log10_of_the_rate_per_s": {"ωB97M-V": 2.6, "PBE0-D3(BJ)": 2.6, "r²SCAN-D4": 3.4, "ωB97M(2)": 2.4, "CCSD(T)": 1.7}, "spread_across_methods_in_powers_of_ten": 1.7, "in_ωB97M-V": {"set_by": "the saddle", "ΔH_kJ_per_mol": 144, "log10_of_the_prefactor_of_exp(−ΔH/RT)_per_s": 13.7}}}, "species": [{"species": "TiCl3(StBu)", "name": "(tert-butanethiolato)trichlorotitanium", "formula": "C4H9Cl3STi", "spin": "singlet", "starts_relaxed": {"by the learned potential": 24, "by DFT, until clearly higher": 2}, "in_PBE0-D3(BJ)": {"bonds_to_the_centre": [{"ligand": "Cl", "count": 2, "distances_Å": {"Ti–Cl": 2.185}, "bond_order": 0.99, "relaxed_force_constant_N_per_m": 245, "ligand's_intrinsic_charge_e": -0.35}, {"ligand": "Cl", "count": 1, "distances_Å": {"Ti–Cl": 2.17}, "bond_order": 1.07, "relaxed_force_constant_N_per_m": 259, "ligand's_intrinsic_charge_e": -0.31}, {"ligand": "StBu", "count": 1, "distances_Å": {"Ti–S": 2.227}, "bond_order": 1.24, "relaxed_force_constant_N_per_m": 226, "ligand's_intrinsic_charge_e": -0.12}], "angles_degrees": {"Cl–Ti–Cl": [110, 111, 112], "Cl–Ti–S": [104, 109, 111]}, "centre's_charge_e": {"intrinsic": 1.13, "Bader": 1.99}, "dipole_moment_D": 3.33, "highest_filled_level_eV": -7.69, "orbital_gap_eV": 4.36, "zero_point_energy_kJ_per_mol": 336.6, "entropy_at_298_K_J_per_mol_K": 486, "strongest_harmonic_infrared_bands_[cm⁻¹,km/mol]": [[488, 271], [504, 119], [1176, 112], [3047, 55], [3123, 41]], "atoms_Å": "Ti 0.000 0.000 0.000; Cl -1.101 -1.781 -0.625; Cl 1.878 0.131 -1.110; Cl -1.216 1.783 -0.233; C 1.600 -2.557 1.653; C 1.738 -1.352 2.566; C 1.480 -1.749 4.012; C 3.100 -0.697 2.418; S 0.440 -0.063 2.183; H 1.816 -2.305 0.613; H 0.602 -2.989 1.707; H 2.322 -3.318 1.962; H 0.498 -2.208 4.129; H 1.544 -0.889 4.680; H 2.237 -2.477 4.318; H 3.279 -0.379 1.392; H 3.195 0.170 3.073; H 3.873 -1.420 2.692"}}, {"species": "TiCl3(SH)", "name": "trichloro(sulfanyl)titanium", "formula": "HCl3STi", "spin": "singlet", "starts_relaxed": {"by the learned potential": 24, "by DFT, until clearly higher": 3}, "in_PBE0-D3(BJ)": {"bonds_to_the_centre": [{"ligand": "Cl", "count": 2, "distances_Å": {"Ti–Cl": 2.173}, "bond_order": 1.04, "relaxed_force_constant_N_per_m": 258, "ligand's_intrinsic_charge_e": -0.32}, {"ligand": "Cl", "count": 1, "distances_Å": {"Ti–Cl": 2.162}, "bond_order": 1.1, "relaxed_force_constant_N_per_m": 268, "ligand's_intrinsic_charge_e": -0.29}, {"ligand": "SH", "count": 1, "distances_Å": {"Ti–S": 2.254}, "bond_order": 1.16, "relaxed_force_constant_N_per_m": 220, "ligand's_intrinsic_charge_e": -0.2}], "angles_degrees": {"Cl–Ti–Cl": [109, 112], "Cl–Ti–S": [104, 109]}, "centre's_charge_e": {"intrinsic": 1.15, "Bader": 2.01}, "dipole_moment_D": 0.84, "highest_filled_level_eV": -8.32, "orbital_gap_eV": 4.73, "zero_point_energy_kJ_per_mol": 34.6, "entropy_at_298_K_J_per_mol_K": 387, "strongest_harmonic_infrared_bands_[cm⁻¹,km/mol]": [[163, 17], [447, 72], [498, 267], [553, 59], [2667, 10]], "atoms_Å": "Ti 0.000 0.000 0.000; Cl 1.521 -0.542 -1.454; Cl -1.446 1.390 -0.808; Cl -0.934 -1.807 0.764; S 0.959 1.122 1.703; H 1.742 0.058 1.976"}}, {"species": "Me2C=CH2", "name": "isobutene", "formula": "C4H8", "smiles": "C=C(C)C", "spin": "singlet"}], "run_times": ["search over shapes, conformers and spins, with the learned potential OrbMol-v2, 3 runs (6 to 18 atoms): 18 to 85 s each on 4 vCPUs (AMD EPYC, Intel Xeon).", "PBE0-D3(BJ) relaxations and vibrations, in the DFT code (18 atoms): 261 s on 8 vCPUs (AMD EPYC).", "single points in four functionals, with PBE0's charges and bond orders, in the DFT code, 3 runs (18 atoms): 201 to 270 s each on 8 vCPUs (AMD EPYC, Intel Xeon).", "PBE0-D3(BJ) relaxations and vibrations, in the DFT code, 2 runs (6 to 12 atoms): 16 to 458 s each on 4 vCPUs (AMD EPYC).", "single points in four functionals, with PBE0's charges and bond orders, in the DFT code, 2 runs (6 to 12 atoms): 53 to 110 s each on 4 vCPUs (AMD EPYC).", "CCSD(T) in a triple-zeta basis, and MP2 in a quadruple-zeta one, in the DFT code, 3 runs (18 atoms): 516 to 713 s each on 32 vCPUs (AMD EPYC, Intel Xeon).", "CCSD(T) in a triple-zeta basis, and MP2 in a quadruple-zeta one, in the DFT code, 2 runs (6 to 12 atoms): 16 to 55 s each on 8 vCPUs (AMD EPYC).", "search for the saddle point, with the learned potential OrbMol-v2, 2 runs (18 atoms): 677 to 756 s each on 4 vCPUs (AMD EPYC).", "PBE0-D3(BJ) saddle search and vibrations, in the DFT code (18 atoms): 407 s on 8 vCPUs (AMD EPYC).", "ωB97M-V saddle search, relaxations and vibrations, in the DFT code (18 atoms): 538 s on 16 vCPUs (Intel Xeon)."]}